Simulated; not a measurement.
{"formula": "Na4Al3Si3O12", "space_group": "P-43n", "property": "band gap", "method": {"name": "HSE06, without phonons or spin–orbit coupling", "program": "dft", "known_error": "We have no test on such magnets, and in our tests on 44 magnetic insulators of 3d metals HSE06 missed the measured gap by 0.7 eV on average."}, "notes": ["The remaining notes are on the crystal's structure and ground state.", "r²SCAN can choose the wrong magnetic order, or give one to a crystal that really has none."], "values": {"band_gap_eV": 0.94, "gap_type": "indirect", "valence_top_at": "R", "conduction_bottom_at": "X", "least_direct_gap_eV": 1.09, "least_direct_gap_at": "X"}, "structure": {"cell": {"a": 8.865}, "sites": [["Na", "8e", 0.176, 0.176, 0.176], ["Al", "6c", 0.25, 0.5, 0], ["Si", "6d", 0.25, 0, 0.5], ["O", "24i", 0.0647, 0.3615, 0.6488]], "relaxed_in": "r²SCAN", "starting_structure": "a calculated one from the Materials Project"}, "ground_state": {"method": "r²SCAN", "program": "dft", "energy_above_hull_meV_per_atom": 25, "band_gap_eV": 0.7, "magnetic_order": "antiferromagnetic"}, "notes_on_the_results": {"notes": ["The remaining notes are on the crystal's structure and ground state.", "Each spin is spread over several atoms or lies between them. The spin density's absolute value adds up to 0.91 μB per formula unit, and the moments within atomic spheres, without their signs, to 0.04. The state that counts as parallel spins has a net moment of 1.00 μB per formula unit."]}, "run_times": {"this_property": ["HSE06 single point with band energies (44 atoms, 3×3×3 k-mesh, bands at 3 k-points, spin-polarised): 3.1 min on 32 vCPUs (Intel Xeon)."]}}